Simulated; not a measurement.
{"formula": "Hf2V3Pt", "space_group": "R-3m", "property": "orbital make-up of the electronic states", "method": {"name": "r²SCAN, with Löwdin's projections of the states", "program": "our DFT code", "known_error": "In our tests on 61 crystals, our DFT code and VASP agreed within 0.05 eV on a centre and 1 point on a share nine times in ten, but another choice of orbitals often changes a share by 10 to 60% of itself, and typically moves a centre by 0.1 eV, or by 0.3 for an early metal's d and 0.7 for a metal's p."}, "notes": ["Our DFT code projects the states on free atoms' orbitals, made orthogonal by Löwdin's method, and our own script averages over energy, so counts and shares are approximate.", "A shell's centre is the mean energy of the middle 80% of its filled states, over all its element's atoms, and its marks are the means around their 10% and 90% points. Its count includes its share of the bonds, so a formally empty shell has one too.", "Energies are from the Fermi level, and states are counted down to −12 eV, or −17 for Hf 5d and V 3d. A shell may have gaps between its marks, so its centre is a mean and needn't be a level. Weight in a distant band can pull a mark far out, and the centre too.", "Densities of states are of both spins, and are converged to about 5%, except beside narrow peaks and in dips. Those at the Fermi level are averaged over about 0.1 eV, so beside a steep edge they take in its tail.", "The rest of the states lies in shells that aren't named, such as most elements' outer s, or in no orbital, as between the atoms. Most metals' empty p shells aren't projected on, so their neighbours' counts and shares take in part of that weight.", "These states are calculated without spin–orbit coupling, which would split Hf 5d and Pt 5d."], "structure": {"cell": {"a": 5.082, "c": 13.086}, "sites": [["Hf", "6c", 0, 0, 0.3749], ["V", "9d", 0.5, 0, 0.5], ["Pt", "3a", 0, 0, 0]], "relaxed_in": "r²SCAN", "starting_structure": "a calculated one from the Alexandria database"}, "values": {"filled_shells": {"Hf 5d": {"electrons_per_atom": 3.1, "centre_eV": -1.84, "lower_mark_eV": -4.8, "upper_mark_eV": -0.6}, "V 3d": {"electrons_per_atom": 4.0, "centre_eV": -1.4, "lower_mark_eV": -3.8, "upper_mark_eV": -0.4}, "Pt 5d": {"electrons_per_atom": 8.7, "centre_eV": -4.69, "lower_mark_eV": -5.3, "upper_mark_eV": -3.1}}, "states_at_the_fermi_level_per_eV_per_atom": 0.81, "mean_states_per_eV_per_atom_in_ranges_from_the_fermi_level": {"−1.5 to 0 eV": 1.32, "−0.3 to 0 eV": 0.7, "0 to 0.3 eV": 0.79, "0 to 1.5 eV": 0.99}, "shares_at_the_fermi_level_percent": {"V 3d": 69, "Hf 5d": 16, "Pt 5d": 6, "the rest": 8}, "states_at_the_fermi_level_per_eV_per_atom_of_its_element": {"Hf 5d": 0.39, "V 3d": 1.13, "Pt 5d": 0.29}}, "ground_state": {"method": "r²SCAN", "program": "our DFT code", "energy_above_hull_meV_per_atom": 0, "magnetic_order": "none"}, "notes_on_the_results": {"notes": ["Within 1.5 eV of the Fermi level the density of states, per eV and atom and averaged over about 0.1 eV, is highest (2.36) at −0.80 eV. It stays above half of that from −1.28 to −0.53 eV. Within 1.5 eV of the Fermi level it is lowest (0.37) at −0.35 eV."]}, "run_times": {"this_property": ["Our DFT code, r²SCAN single point with density of states (6 atoms, 9×9×9 k-mesh, 16×16×16 k-mesh for the density of states): 17 s on 16 vCPUs (AMD EPYC)."]}}